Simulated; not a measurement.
{"formula": "Sr2GaSbO6", "space_group": "I4/m", "property": "Mössbauer parameters", "of": {"nucleus": "121Sb"}, "method": {"name": "r²SCAN", "program": "dft", "known_error": "In our tests its isomer shifts missed 16 measured ones by 0.5 mm/s on average, and its quadrupole couplings missed 83 measured ones of various elements, three of them Sb's, by 10% in the median."}, "notes": ["The parameters are for atoms at rest. The coupling is eQVzz, for a tabulated quadrupole moment Q of −543 mb (Stone, IAEA, INDC(NDS)-0833, 2021).", "The isomer shift is against InSb, from the density at the nucleus by a straight line that is fitted to measured shifts. In our tests that line put InSb itself at +0.47 mm/s, and not at zero. How well it ranks similar crystals hasn't been tested.", "Spin–orbit coupling is left out, which can move the gradients at and beside Sb. In our tests it moved some heavy elements' by next to nothing, and Bi's in Bi₂Se₃ by over half.", "The remaining notes are on the crystal's structure and ground state.", "The gap in r²SCAN is typically 20 to 30% too narrow, by our tests."], "structure": {"cell": {"a": 5.535, "c": 7.961}, "sites": [["Sr", "4d", 0, 0.5, 0.25], ["Ga", "2a", 0, 0, 0], ["Sb", "2b", 0, 0, 0.5], ["O", "4e", 0, 0, 0.2513], ["O", "8h", 0.2152, 0.2846, 0]], "relaxed_in": "r²SCAN", "starting_structure": "a calculated one from the Materials Project"}, "values": {"sites": {"Sb": {"isomer_shift_mm_per_s": 8.62, "quadrupole_coupling_mm_per_s": -0.14, "Vzz_1e21_V_per_m2": 0.32, "asymmetry": 0, "Vzz_axis": "along c (towards a neighbouring O)"}}}, "ground_state": {"method": "r²SCAN", "program": "dft", "energy_above_hull_meV_per_atom": 0, "magnetic_order": "none"}, "notes_on_the_results": {"notes": ["By Löwdin's projections, Sb's valence shell holds 0.90 s and 1.78 p electrons, of which the p orbital along the axis of Vzz holds 0.59 electrons, and the two across it 0.59 each on average. These counts move charge from anions to cations, so they compare only between sites with like neighbours, and to about 0.03 electron. So small an imbalance says little about the gradient. In a few test crystals an s electron was worth about −19 mm/s of shift, and a p electron +1."]}, "run_times": {"this_property": ["r²SCAN single point with electric field gradients (10 atoms, 300 k-points): 7 s on 4 vCPUs (AMD EPYC).", "r²SCAN single point (10 atoms, 300 k-points): 6 s on 4 vCPUs (AMD EPYC).", "Together these used 52 vCPU-seconds."]}}